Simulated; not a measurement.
{"title": "Diffusion of Ni through Al₃Sc, by Al vacancies", "series": ["Guests in Al₃Sc, on the Al site", "Ni in intermetallic compounds, on a host atom's site"], "method": "Plane-wave PAW DFT in our DFT code, in a neutral periodic cell of the ideal crystal, of fixed size, at 0 K, with no zero-point energy or spin–orbit coupling. The learned potential PET-OMat-S 1.0 proposed starting structures, and gives none of the values. r²SCAN relaxed them with quicker settings: a 2×2×2 k-mesh, a smearing of 0.2 eV, coarser grids, larger cores for a host's late metals, and plane waves that fade out around 390 eV. r²SCAN's energies are single points at those structures, on a 6×6×6 mesh (interpolated from a coarser one) with that cutoff at 510 eV and a search for lower electronic and magnetic states, and are extrapolated from a smearing of 0.1 eV to none. PBEsol, RPBE and optB86b-vdW gave single points on the coarse mesh, with spin only where r²SCAN has moments and with those structures stretched to each one's own lattice, and take r²SCAN's correction for the mesh.", "search": "The potential found 14 forms and tried 58 paths between them. r²SCAN then made 14 relaxations, screened the saddles that could matter by single points, and made 6 climbing-image elastic bands, from bent starts. No saddle's vibrations were calculated. The search allows one vacancy, within 5.3 Å of the guest, and at most one host atom on a wrong site, so it leaves out clusters of vacancies. This is diffusion through the perfect lattice, while in a real film grain boundaries are often much faster.", "definitions": "The migration barrier is the highest saddle of the lowest path found on which the guest can travel without end, over the defect's lowest form. The pair has to travel as a whole, so the vacancy must also get round the guest, or leave it and come back. A binding energy is positive where the two attract. The activation energies are the highest saddle over the lone guest on its site, with and without the cost of making the vacancy, and hold at low temperature while few guests are paired. But where a vacancy costs less than the binding energy, most guests on these sites are paired in equilibrium, so the one with equilibrium vacancies counts from the pair, and equals the migration barrier. Clusters aren't allowed for. A guest that prefers another sort of site has to pay that difference too. A removed host atom goes to a reservoir at either of two limits. Each is where the host meets that pure element (face-centred cubic Al; hexagonal close-packed Sc) or, if that comes first, where the other element's vacancies cost nothing. Each method has its own limits, which are named as in r²SCAN. These are outer bounds, which ignore antisites, the host's other compounds and any that the guest would form. A relaxation volume is by how much the defect would swell a free crystal, and directions are on the conventional cell's three axes.", "known_errors": "Against measurements, the main method's activation energies with equilibrium vacancies, taken at a pure element's chemical potential or midway between the two and not at these records' narrower limits, were 51% off on average (2.25 eV, and at worst 101% too high, for Mo in MoSi₂) for 10 cases in TiC, ZrC, NbC, NiAl, MoSi₂, TiSi₂, CoSi₂ and TiN, and 9 were too high. That misses our mark for the values. The other functionals erred alike. The cell's size and the search's limits explain a part. The rest, which wasn't tested, is probably that real samples are off stoichiometry, and diffuse by clusters of defects or along boundaries. So diffusion in a real film may be many decades faster. The barrier wasn't checked apart from the other terms. In tests, a final mesh 1.6 times as dense moved 9 barriers by 0.01 eV on average (0.4% of their size, and 0.03 eV at most), and 21 vacancies' formation energies by 0.03 eV on average (1.4% of their size, and 0.13 eV at most). Cells of twice the size moved 14 barriers by 0.09 eV on average (3.0% of their size, and 0.39 eV at most), and 12 vacancies' formation energies by 0.07 eV on average (2.3% of their size, and 0.29 eV at most). VASP in our DFT code's place moved 7 barriers by 0.01 eV on average (0.3% of their size, and 0.02 eV at most), and 4 vacancies' formation energies by 0.01 eV on average (0.3% of their size, and 0.02 eV at most). The search can miss a lower path or form. Of 53 routes that a test searched again, twice as hard and with other potentials, 4 ended with a saddle or a resting form over 0.1 eV lower, and 2 with one that much higher, by up to 23% of the barrier. Binding energies are less sure in proportion. The denser mesh moved 7 of them by 0.03 eV on average (9% of their size, and 0.06 eV at most), and the larger cells moved 10 by 0.04 eV (10%, and 0.14 eV at most).", "host": {"name": "Al₃Sc", "structure": "Cu₃Au type", "space_group": "Pm-3m (221)", "r²SCAN lattice constants, Å": [4.087, 4.087, 4.087], "r²SCAN bulk modulus, GPa": 94, "supercell": "108 sites, at least 12.26 Å from their images", "formation energy, eV per atom": {"r²SCAN": -0.49, "PBEsol": -0.47, "RPBE": -0.44, "optB86b-vdW": -0.48}, "r²SCAN mean Bader charges, e": {"Al": -0.42, "Sc": 1.26}, "r²SCAN chemical potentials, in eV from the pure elements'": {"Al-rich": {"Al": 0.0, "Sc": -1.96}, "Sc-rich": {"Al": -0.65, "Sc": 0.0}}}, "values": {"migration barrier, eV": {"r²SCAN": 1.21, "PBEsol": 1.25, "RPBE": 1.08, "optB86b-vdW": 1.17}, "vacancy's formation energy, eV": {"against pure Al": {"r²SCAN": 1.51, "PBEsol": 1.57, "RPBE": 1.35, "optB86b-vdW": 1.45}, "Al-rich": {"r²SCAN": 1.51, "PBEsol": 1.57, "RPBE": 1.35, "optB86b-vdW": 1.45}, "Sc-rich": {"r²SCAN": 0.86, "PBEsol": 0.94, "RPBE": 0.76, "optB86b-vdW": 0.81}}, "activation energy with equilibrium vacancies, eV": {"Al-rich": {"r²SCAN": 2.82, "PBEsol": 2.92, "RPBE": 2.52, "optB86b-vdW": 2.74}, "Sc-rich": {"r²SCAN": 2.17, "PBEsol": 2.29, "RPBE": 1.94, "optB86b-vdW": 2.1}}, "binding energy of the lowest pair, eV": {"r²SCAN": -0.1, "PBEsol": -0.1, "RPBE": -0.1, "optB86b-vdW": -0.12}, "activation energy at a fixed concentration of vacancies, eV": {"r²SCAN": 1.31, "PBEsol": 1.35, "RPBE": 1.17, "optB86b-vdW": 1.29}, "r²SCAN binding energy of a pair 5.01 Å apart, eV": -0.1, "the path's highest hop that moves the guest": {"in which": "the guest moves 3.24 Å", "its top over the lowest pair, eV": {"r²SCAN": 1.2, "PBEsol": 1.25, "RPBE": 1.08, "optB86b-vdW": 1.17}}, "directions": "That barrier is for travel in all three dimensions.", "agreement": "r²SCAN, PBEsol, RPBE and optB86b-vdW put the migration barrier from 1.08 to 1.25 eV, a spread of 14% of r²SCAN's value."}, "rates": {"about": "Each is log₁₀ of a rate in s⁻¹, as ν exp(−E/kT) with that functional's energy. ν is 5.1 THz, the frequency in a sine-shaped well of the limiting hop's r²SCAN height, length and mass. That leaves out the entropy and the number of equivalent hops, which can add two or more decades, and an error of 0.1 eV is 0.75 decades at 400 °C.", "one pair's passages over the highest saddle": {"100 °C": {"r²SCAN": -3.6, "PBEsol": -4.1, "RPBE": -1.8, "optB86b-vdW": -3.2}, "400 °C": {"r²SCAN": 3.7, "PBEsol": 3.4, "RPBE": 4.7, "optB86b-vdW": 3.9}, "800 °C": {"r²SCAN": 7.0, "PBEsol": 6.9, "RPBE": 7.7, "optB86b-vdW": 7.2}}}, "the lowest form, in r²SCAN": {"form": "The guest is on a site of Al, 0.02 Å from its centre. Empty site: Al (5.0 Å from the guest).", "guest's nearest atoms' distances, Å": {"Al": [2.74, 2.75, 2.75, 2.76, 2.77, 2.77, 2.79, 2.81], "Sc": [2.91, 2.92, 2.92, 2.94]}, "guest's Bader charge, e": -1.18, "guest's Bader volume, Å³": 19.0, "guest's moment, μB": 0.0, "relaxation volume, Å³": -6.8, "atoms around the guest (x y z from it, Å)": "Al -1.95 0.01 -1.93; Al 0.01 -1.96 -1.94; Al 0.01 1.96 -1.93; Al 1.97 0.01 -1.93; Al -1.95 0.00 1.97; Al 0.02 1.95 1.97; Al 0.04 -1.96 1.98; Al 1.99 0.00 1.98; Sc -2.06 -2.06 0.03; Sc 2.07 -2.05 0.02; Sc -2.06 2.08 0.02; Sc 2.08 2.07 0.02"}, "the highest saddle, in r²SCAN": {"on a hop in which": "an atom of Al moves 2.89 Å", "that atom's nearest atoms' distances, Å": {"Al": [2.54, 2.54, 2.95, 2.97], "Sc": [2.75, 2.75]}, "guest's nearest atoms' distances, Å": {"Al": [2.61, 2.67, 2.7, 2.76, 2.76, 2.81, 2.81], "Sc": [2.84, 2.84, 2.96, 2.98]}, "guest's Bader charge, e": -1.31, "guest's Bader volume, Å³": 20.2, "guest's moment, μB": 0.0, "relaxation volume, Å³": -2.9, "atoms around the guest (x y z from it, Å)": "Al 0.00 1.86 -1.83; Al -1.95 -0.11 -1.82; Al 1.97 -0.09 -1.85; Al 1.81 -0.22 2.08; Al 0.00 -2.05 -1.85; Al -1.86 -0.14 2.09; Al 0.00 1.88 2.10; Sc 2.06 1.94 0.15; Sc -2.06 1.95 0.14; Sc -1.99 -2.18 0.16; Sc 2.06 -2.16 0.05"}, "path": {"about": "Energies here are r²SCAN's with the quicker settings, over form A, which is the lowest with the final ones. These hops can be repeated without end, and each round advances the guest by 2.36 Å along [1 1 -1] on average.", "forms": {"A": {"energy, eV": 0.0, "form": "The guest is on a site of Al, 0.02 Å from its centre. Empty site: Al (5.0 Å from the guest)."}, "B": {"energy, eV": 0.04, "form": "The guest is on a site of Al, 0.09 Å from its centre. Empty site: Al (4.0 Å from the guest)."}, "C": {"energy, eV": 0.2, "form": "The guest is on a site of Al, 0.18 Å from its centre. Empty site: Al (3.1 Å from the guest)."}}, "hops": [{"from": "A", "to": "B", "in which": "an atom of Al moves 2.81 Å", "top, eV": 1.01}, {"from": "B", "to": "A", "in which": "an atom of Al moves 2.81 Å", "top, eV": 1.01}, {"from": "A", "to": "C", "in which": "an atom of Al moves 2.89 Å", "top, eV": 1.22}, {"from": "C", "to": "C", "in which": "the guest moves 3.24 Å", "top, eV": 1.26}, {"from": "C", "to": "C", "in which": "an atom of Al moves 2.56 Å", "top, eV": 0.61}, {"from": "C", "to": "A", "in which": "an atom of Al moves 2.89 Å", "top, eV": 1.22}]}, "run_times": ["r²SCAN relaxation of the perfect supercell, in our DFT code (108 atoms): 33 s on 16 vCPUs (AMD EPYC).", "r²SCAN single points at the full cutoff, on the fine mesh with a search for lower electronic states, and on the coarse mesh, in our DFT code, 10 runs (107 to 108 atoms): 506 to 1,027 s each on 16 vCPUs (AMD EPYC, Intel Xeon).", "single points in PBEsol, RPBE, optB86b-vdW, in our DFT code, 4 runs (107 to 108 atoms): 80 to 1,105 s each on 8 vCPUs (AMD EPYC).", "relaxations of a reference crystal or molecule in each functional, in our DFT code, 8 runs (1 to 4 atoms): 4 to 20 s each on 8 vCPUs (AMD EPYC).", "a search for forms and paths with the learned potential PET-OMat-S 1.0, which only proposes structures (107 atoms): 270 s on 8 vCPUs (Intel Xeon).", "a stretch of the search for the lowest path, which is many r²SCAN relaxations and elastic bands, in our DFT code (107 atoms): 2,058 s on 16 vCPUs (AMD EPYC).", "a search for single sites' forms with the learned potential PET-OMat-S 1.0, which only proposes structures, 2 runs (107 to 108 atoms): 114 to 127 s each on 4 vCPUs (AMD EPYC, Intel Xeon).", "r²SCAN relaxations of one site, in our DFT code, 2 runs (107 to 108 atoms): 89 to 154 s each on 8 vCPUs (AMD EPYC, Intel Xeon)."]}